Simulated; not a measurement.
{"formula": "Rb3Bi2Br3Cl6", "space_group": "P321", "property": "refractive index and optical absorption", "method": {"name": "r²SCAN+rVV10 by independent particles, moved to HSE06's gap, without excitons, local fields, phonons or spin–orbit coupling", "program": "dft", "known_error": "In our tests on 54 crystals with direct gaps over 1.2 eV, it missed the refractive index measured below the gap by 3% on average, while Abbe numbers were about a quarter too high, and absorption near the edge was often only half the measured."}, "notes": ["If p, d or f levels of Bi form a band edge, spin–orbit coupling mixes them, which can shrink the spread between polarisations.", "The onsets share the error of HSE06's gap. In our tests on 56 compounds of Tl, Pb or Bi, HSE06 without spin–orbit coupling missed the measured gap by 0.5 eV on average, and was usually too wide.", "The remaining notes are on the crystal's structure and ground state.", "Without spin–orbit coupling, the gap in r²SCAN+rVV10 of a compound of Pb, Bi or Po can be far wider than the real one, as it is in PbTe and Bi₂Te₃.", "With spin–orbit coupling a gap in r²SCAN+rVV10 is usually too narrow, so it needn't be nearer the real one than the gap without."], "caution": "Some of these results are doubtful; see the notes after them.", "structure": {"cell": {"a": 7.655, "c": 9.522}, "sites": [["Rb", "1a", 0, 0, 0], ["Rb", "2d", "1/3", "2/3", 0.3529], ["Bi", "2d", "1/3", "2/3", 0.7996], ["Br", "3e", 0.4458, 0, 0], ["Cl", "6g", 0.1385, 0.7994, 0.6548]], "relaxed_in": "r²SCAN+rVV10", "starting_structure": "a calculated one, made by putting other elements into a structure from the Materials Project or the Crystallography Open Database and relaxing it with the learned potential PET-OMat"}, "values": {"refractive_index_at_long_wavelengths": 1.92, "electronic_permittivity": 3.7, "refractive_index_at_589_nm": 2.01, "refractive_index_at_589_nm_by_polarisation": {"across c": 2.0, "along c": 2.03}, "birefringence_at_long_wavelengths": 0.026, "birefringence_at_589_nm": 0.034, "abbe_number": 14, "onset_of_direct_absorption_at_1_per_μm_eV": 3.73, "onset_above_band_gap_eV": 0.04, "onset_of_direct_absorption_at_10_per_μm_eV": 3.97, "direct_absorption_at_589_nm_per_μm": 0, "efficiency_of_an_ideal_solar_cell_0.5_μm_thick_by_direct_absorption_percent": 0.4}, "ground_state": {"method": "r²SCAN+rVV10", "program": "dft", "energy_above_hull_meV_per_atom": 51, "magnetic_order": "none"}, "notes_on_the_results": {"notes": ["Every transition is moved up by 0.41 eV, which makes the least direct gap 3.70 eV, as in HSE06. That is also its band gap, to within 0.02 eV.", "The transition across r²SCAN+rVV10's least direct gap, at Γ, is allowed: its Kane energy 2|p|²/m is 2.35 eV, as a mean over polarisations (0.00 across c and 7.1 along c).", "Some polarisation reaches 1 per μm at 3.70 eV, and at 3.91 eV all of them do, a spread of 0.20 eV. By axis, it is first reached at 3.91 eV across c and 3.70 eV along c.", "Up to 11 eV, the mean ε₂, smoothed by 0.1 eV, has 5 peaks, of which the lowest in energy and the most prominent are 4.9 at 4.6 eV, 3.8 at 5.1 eV, 5.0 at 5.9 eV and 3.9 at 9.2 eV.", "Spin–orbit coupling, which is left out, narrows the least direct gap by 0.99 eV, and may move the onsets by as much. The Abbe number would be lower, with the edge so near to blue light. A solar cell's efficiency could be far from this one.", "The remaining notes are on the crystal's structure and ground state.", "The crystal's relaxation moved far from the starting structure."]}, "run_times": {"this_property": ["HSE06 single point with band energies (14 atoms, 18 k-points, bands at 3 k-points): 31 s on 16 vCPUs (AMD EPYC).", "r²SCAN+rVV10 single point with independent-particle optics (14 atoms, 36 k-points, 143 bands, k·p interpolation between the k-points): 70 s on 4 vCPUs (Intel Xeon).", "r²SCAN+rVV10 single point with independent-particle optics (14 atoms, 36 k-points, 1 k-point for the optics, 34 empty bands): 54 s on 4 vCPUs (Intel Xeon).", "Together these used 17 vCPU-minutes."]}}